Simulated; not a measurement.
{"formula": "ZrCo2Zn", "space_group": "P4/mmm", "property": "Bader charges", "method": {"name": "r²SCAN, with Bader's analysis of the density", "program": "our DFT code", "known_error": "In our tests on over 100 crystals, our DFT code's and VASP's mean charges of an element differed by 0.01 e in the median, and by about 0.3 e at most, in perchlorates, where our DFT code's match a calculation with all the electrons."}, "notes": ["A Bader charge is not an oxidation state: in a salt it's usually smaller, and in an alloy it also counts how the atoms share the space.", "Our own script averages the atoms' charges, and gives any maximum of the density on a bond between two like atoms of a non-metal or metalloid to those atoms.", "Electrons between the atoms, as in an electride, count as an atom's unless the density has a maximum there.", "The remaining notes are on the crystal's structure and ground state.", "r²SCAN puts the magnetic metals Cr, Fe and Co too low in energy beside many of their compounds, so one that has been made can seem unstable, most of all where that element is among its competing phases.", "r²SCAN can give a metal moments that are too large, or that the real one lacks, and can choose the wrong order."], "caution": "The crystal's structure or ground state is in some doubt; see the notes after the results.", "values": {"mean_charges_e": {"Zr": 1.39, "Co": -0.62, "Zn": -0.16}, "mean_basin_volumes_Å3": {"Zr": 12.9, "Co": 14.4, "Zn": 13.5}}, "structure": {"cell": {"a": 4.121, "c": 3.248}, "sites": [["Zr", "1a", 0, 0, 0], ["Co", "2e", 0, 0.5, 0.5], ["Zn", "1c", 0.5, 0.5, 0]], "relaxed_in": "r²SCAN", "starting_structure": "a calculated one from the Open Quantum Materials Database"}, "ground_state": {"method": "r²SCAN", "program": "our DFT code", "energy_above_hull_meV_per_atom": 126, "magnetic_order": "antiferromagnetic"}, "notes_on_the_results": {"notes": ["The remaining notes are on the crystal's structure and ground state.", "Another structure of this formula, one from the Materials Project in space group Fm-3m, lies 92 meV per atom below the crystal."]}, "run_times": {"this_property": ["Our DFT code, r²SCAN single point with Bader charges (8 atoms, 810 k-points, spin-polarised): 61 s on 4 vCPUs (Intel Xeon)."]}}